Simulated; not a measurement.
{"formula": "Ag3AuZn3", "space_group": "Cmmm", "property": "optical response and colour of a metal", "method": {"name": "r²SCAN", "program": "dft", "known_error": "In our tests on 21 metals, its reflectance near 633 nm missed the measured one by 4 percentage points in the median, but by 19 to 28 in copper, TiN and AuAl₂, and in an earlier test by 38 in VN."}, "notes": ["The spectrum is that of independent particles, without local fields or spin–orbit coupling. The free electrons' damping isn't calculated, but taken as 0.1 eV. The transitions between bands are smeared by 0.1 eV, and their lifetimes, which would smooth peaks and dips, are left out.", "A reflectance is a flat surface's at normal incidence, and the colour is that of its mirror reflection in daylight. They and ε are means over polarisations. The film is free-standing and has that mean ε, and the sunlight is AM1.5G. The sphere is far smaller than the wavelength, and a value for a range is a mean over photon energy.", "r²SCAN puts the filled d bands of Ag too high, so any transitions from them begin too low, in a true metal by some tenths of an eV.", "The lowest plasmon is taken as the first energy at which ε₁ rises through zero with an ε₂ under 2, or under 5 if that zero is sharp. The strongest peak of energy loss can lie far higher. Over 8 eV ε₁ often grazes zero, so the plasmon can be many eV wide, and another zero could have counted. Its energy hasn't been tested against measurement."], "structure": {"cell": {"a": 9.257, "b": 9.41, "c": 5.398}, "sites": [["Ag", "4g", 0.2459, 0, 0], ["Ag", "4h", 0.3397, 0, 0.5], ["Ag", "4i", 0, 0.3357, 0], ["Au", "4j", 0, 0.2372, 0.5], ["Zn", "4k", 0, 0, 0.2481], ["Zn", "8m", 0.25, 0.25, 0.2498]], "relaxed_in": "r²SCAN", "starting_structure": "a calculated one from the Alexandria database"}, "values": {"unscreened_plasma_energy_of_free_electrons_eV": 6.42, "least_unscreened_plasma_energy_over_polarisations_eV": 5.73, "polarisation_of_plasmon_and_onset": "along a", "lowest_plasmon_eV": 8.02, "interband_onset_eV": null, "reflectance_percent": {"450 nm": 79, "550 nm": 77, "633 nm": 81, "650 nm": 83}, "permittivity_at_633_nm": {"ε1": -20, "ε2": 12}, "interband_ε2": {"0.5 eV": 129, "0.75 eV": 83, "1 eV": 47, "1.25 eV": 29, "1.5 eV": 21, "2 eV": 11, "3 eV": 4.5, "5 eV": 3.6}, "plasmonic_quality_−ε1/ε2_at_633_nm": 1.7, "colour_CIELAB": {"L*": 91, "a*": 1, "b*": -1, "C*": 2}, "sunlight_absorbed_by_an_opaque_piece_percent": 17, "daylight_through_a_10_nm_film_percent": 26, "width_of_hyperbolic_range_eV": 0.0, "absorption_of_a_small_sphere_in_water_um2_per_um3": {"400 to 700 nm": 13, "700 to 1350 nm": 1.8}, "mean_interband_ε2_from_800_to_2500_nm": 56}, "ground_state": {"method": "r²SCAN", "program": "dft", "energy_above_hull_meV_per_atom": 72, "magnetic_order": "none"}, "notes_on_the_results": {"notes": ["The free electrons' plasma energy is 6.42 eV (6.8 along a, 6.7 along b and 5.7 along c). The plasmon is given for light polarised along a, where the crystal conducts best. With the transitions between bands, the lowest plasmon lies at 8.02 eV, where that polarisation's ε₁ rises through zero and ε₂, with the free electrons' part, is 1.8. By axis, the lowest plasmons are: none under 8 eV along a, none under 8 eV along b and 7.66 eV along c.", "Up to 8 eV, the mean ε₂ of the transitions between bands has a local peak of 3.8 at 4.6 eV. For light polarised along a, the ε₂ of the transitions between bands is already over 1 at 0.3 eV, the lowest energy that is looked at, so no onset is given. A clear window, in which it stays under 1 just above the plasmon, is looked for only where the plasmon lies under 5 eV.", "At 633 nm, depending on the polarisation, it reflects 83% along a, 77% along b and 84% along c, a contrast of 8 points by the unrounded values.", "The absorption of a small sphere of it in water has no strong, clear peak between 0.5 and 5 eV, but rises to 116 μm² per μm³ by 5 eV. The sphere's plasmon needs ε₁ near −3.5 and a small ε₂.", "From 7.66 eV to 8 eV, the highest that is looked at, ε₁ is negative for one polarisation and positive for another. But to count as hyperbolic it has to be larger in size than ε₂ in both, and no such range is 0.05 eV wide. Within that stretch it comes nearest at 7.78 eV, where ε is −0.14 + 1.9i along a, −0.12 + 2.0i along b and 0.14 + 1.9i along c."]}, "run_times": {"this_property": ["r²SCAN single point with independent-particle optics (14 atoms, 250 k-points, 184 bands, k·p interpolation between the k-points): 3.9 min on 4 vCPUs (Intel Xeon)."]}}